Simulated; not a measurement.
{"subject": "Segregation of Ta in place of Ir to the Σ3 (112)[1-10] symmetric tilt boundary of IrAl (CsCl type)", "series": ["Guests in place of Ir at the Σ3 (112)[1-10] symmetric tilt boundary of IrAl (CsCl type), in which the guest changes", "Ta in place of Ir at the grain boundaries of IrAl (CsCl type), in which the boundary changes"], "method": "Plane-wave PAW r²SCAN, at a cutoff of 570 eV, with no spin–orbit coupling, zero-point energy or entropy. The periodic cell has 160 sites and one guest for every 0.88 nm² of the boundary, 9.9 Å from its images. Its size is fixed, and its second boundary, whose atoms are held, is 12.4 Å away. The learned potential PET-MAD proposed forms at the boundary from 30 starts. r²SCAN relaxed 3 of those forms, mostly the likeliest to be lowest. The perfect crystal, in a cell of 128 sites, was searched likewise. Throughout, the perfect crystal included, the guest replaces one Ir atom. It may prefer another sort of site, which isn't compared here. A guest beside a vacancy wasn't tried, and a large one may lie lower there. Relaxations ran to 0.015 eV/Å, looser than the program's default, on 4 k-points with a Gaussian smearing of 0.25 eV. Each energy is a single point on 27 k-points, at a smearing of 0.15 eV, with a search for lower electronic states, extrapolated to no smearing. In those the program solves a few k-points and interpolates to the rest, which isn't its default, and the search's trials take a coarser mesh. The other cells' meshes are about as dense. The other methods are such single points on r²SCAN's lowest structures, scaled to their own volume of IrAl: PBEsol (330 eV, lengths × 0.9984) and RPBE (330 eV, lengths × 1.0128). Neighbours are an element's atoms up to 1.25 times as far as its nearest. A Bader charge is left out where the program warned that the basins are ill-defined. A segregation energy is a form's energy less that of the guest's lowest form in the perfect crystal, so a negative one means that the boundary binds it. Whether the guest would dissolve or precipitate isn't tested.", "known_errors": "In our tests on 6 cases in conducting compounds, twice the area moved the lowest segregation energy by 0.03 eV on average (3% of the mean size, and at most 0.05 eV), and the change in the work of separation by 0.02 eV on average (2% of the mean size, and at most 0.03 eV). Harder searches on other potentials found a form over 0.05 eV lower, in the bulk or at the boundary, in 1 of 20 random cases, and on the faces in 1 of 20. The wider cells were of NiAl, RuAl and TiN, the searches were in those, ZrN and TaN, and neither had a silicide or an antisite. Perfect IrAl is barely stable against vacancies, and in r²SCAN slightly unstable. ", "lab_check": "Too few measurements could be compared to pass or fail our segregation energies in conducting compounds. Against the only one, a loosely measured free energy in NiAl, r²SCAN bound the guest too strongly, by 438% of the measured size.", "clean_boundary": {"method": "r²SCAN", "crystal": "CsCl type", "sigma": 3, "disorientation_deg": 60.0, "energy_J_m2": 0.603, "excess_volume_A": 0.17, "work_of_separation_J_m2": 4.16, "roomiest_hole_radius_A": 1.9, "roomiest_hole_radius_in_the_bulk_A": 1.67, "repeat_in_coincidence_cells": 1, "found_by": "A search of 1,282 trials on interatomic potentials, ranked by the learned PET-MAD, varied the grains' slide, the boundary's number of atoms and its repeat, at the crystal's composition. r²SCAN relaxed the lowest candidates, and this is the lowest of those that ended soundly, or the simplest that ties with it."}, "in_the_perfect_crystal": [{"form": "in place of Ir", "r²SCAN": {"site_without_the_guest": {"neighbours": "8 Al at a mean 2.59 Å and 6 Ir at a mean 2.99 Å", "Voronoi_volume_A3": 13.4}, "guest_to_neighbours_A": {"Al": [2.64, 2.64, 2.64, 2.64, 2.65, 2.65, 2.65, 2.65], "Ir": [3.0, 3.0, 3.0, 3.0, 3.0, 3.0]}, "guest_Voronoi_volume_A3": 14.1, "largest_move_of_the_host_A": 0.05, "guest_Bader_charge_e": -0.46, "guest_Hirshfeld_moment_muB": 1.23}, "PBEsol": {"guest_Hirshfeld_moment_muB": 0.0}, "RPBE": {"guest_Hirshfeld_moment_muB": 0.69}}], "at_the_boundary": [{"form": "in place of Ir, on the plane (the roomiest site)", "such_places_per_nm2": 4.56, "r²SCAN": {"site_without_the_guest": {"neighbours": "8 Al at a mean 2.63 Å and 6 Ir at a mean 3.05 Å", "Voronoi_volume_A3": 14.2}, "guest_to_neighbours_A": {"Al": [2.61, 2.68, 2.68, 2.72, 2.76, 2.76, 2.76, 2.76], "Ir": [2.88, 2.89, 2.89, 2.89, 3.2, 3.2]}, "guest_Voronoi_volume_A3": 14.8, "largest_move_of_the_host_A": 0.21, "guest_Hirshfeld_moment_muB": 0.0, "segregation_energy_eV": -1.06}, "PBEsol": {"guest_Hirshfeld_moment_muB": 0.0}, "RPBE": {"guest_Hirshfeld_moment_muB": 0.0}}, {"form": "in place of Ir, 1.4 Å from the plane", "such_places_per_nm2": 9.11, "r²SCAN": {"site_without_the_guest": {"neighbours": "7 Al at a mean 2.59 Å and 6 Ir at a mean 2.95 Å", "Voronoi_volume_A3": 13.9}, "guest_to_neighbours_A": {"Ir": [2.58, 2.98, 2.98, 3.01, 3.01, 3.1], "Al": [2.67, 2.69, 2.69, 2.69, 2.73, 2.73, 2.73]}, "guest_Voronoi_volume_A3": 14.9, "largest_move_of_the_host_A": 0.15, "guest_Bader_charge_e": 0.11, "guest_Hirshfeld_moment_muB": 1.1, "segregation_energy_eV": -0.56}}, {"form": "in place of Ir, 2.5 Å from the plane (the tightest site)", "such_places_per_nm2": 9.11, "r²SCAN": {"site_without_the_guest": {"neighbours": "8 Al at a mean 2.60 Å and 6 Ir at a mean 3.00 Å", "Voronoi_volume_A3": 13.5}, "guest_to_neighbours_A": {"Al": [2.65, 2.65, 2.65, 2.67, 2.67, 2.67, 2.68, 2.69], "Ir": [2.93, 2.93, 3.04, 3.04, 3.05, 3.05]}, "guest_Voronoi_volume_A3": 14.3, "largest_move_of_the_host_A": 0.1, "guest_Bader_charge_e": -0.19, "guest_Hirshfeld_moment_muB": 1.31, "segregation_energy_eV": -0.16}}], "lowest_form": {"segregation_energy_eV": {"r²SCAN": -1.06, "PBEsol": -1.08, "RPBE": -1.04}, "agreement": "The methods agree on the sign. In r²SCAN, PBEsol and RPBE the boundary binds the guest. They span 0.04 eV, or 4% of the largest."}, "cohesion": {"method": "The cell is parted at a cut whose work is within 3% of the least that was found for the clean boundary, by 13 Å of vacuum, with a dipole correction, and relaxed. The change in the work of separation is the guest's energy on the faces less that in its lowest form at the boundary (Rice and Wang's measure), so a positive one strengthens it and a negative one embrittles it. This is ideal brittle parting, with no plasticity, and it matters only as far as the guest gathers there. r²SCAN relaxed 3 of the potential's forms on the faces.", "lab_check": "Too few measurements could be compared to pass or fail our changes to cohesion in conducting compounds. r²SCAN had the right sign for 0 of 2 guests that mechanical tests find to strengthen NiAl's boundaries, or for 2 of 2 with the guest left where the cut finds it. No other compound was checked.", "with_the_guest_in_its_lowest_form_on_or_just_under_either_face": {"form": "in place of Ir, 0.8 Å beneath the outermost plane of a face that ends in Al and Ir, though open to the vacuum", "r²SCAN": {"site_without_the_guest": {"neighbours": "7 Al at a mean 2.59 Å and 5 Ir at a mean 2.98 Å", "Voronoi_volume_A3": 15.8}, "guest_off_that_site_A": 0.41, "guest_to_neighbours_A": {"Ir": [2.54, 2.54], "Al": [2.67, 2.8, 2.85, 2.85, 2.86, 2.86, 2.91]}, "largest_move_of_the_host_A": 0.38, "guest_Bader_charge_e": 0.94, "guest_Hirshfeld_moment_muB": 0.0, "change_in_work_function_eV": -0.01, "segregation_energy_eV": -1.62}, "PBEsol": {"guest_Hirshfeld_moment_muB": 0.0}, "RPBE": {"guest_Hirshfeld_moment_muB": 0.0}, "change_in_work_of_separation_eV_per_guest": {"r²SCAN": -0.55, "PBEsol": -0.5, "RPBE": -0.41}, "at_this_coverage": {"r²SCAN": {"J_m2": -0.1, "percent_of_the_clean_work": -2.4}}, "agreement": "The methods agree on the sign. In r²SCAN, PBEsol and RPBE it lowers the work of separation of the boundary. They span 0.14 eV, or 25% of the largest."}, "with_the_guest_left_where_that_cut_finds_it": {"form": "1.0 Å beyond the outermost plane of a face that ends in Al and Ir, with one Ir site left empty on the other face", "r²SCAN": {"site_without_the_guest": {"neighbours": "5 Al at a mean 2.51 Å and 3 Ir at a mean 2.92 Å"}, "guest_to_neighbours_A": {"Ir": [2.53, 2.53, 2.58], "Al": [2.56, 2.83, 2.83]}, "largest_move_of_the_host_A": 0.48, "guest_Bader_charge_e": 1.06, "guest_Hirshfeld_moment_muB": 0.0, "change_in_work_function_eV": -0.53, "segregation_energy_eV": -1.47}, "PBEsol": {"guest_Hirshfeld_moment_muB": 0.0}, "RPBE": {"guest_Hirshfeld_moment_muB": 0.0}, "change_in_work_of_separation_eV_per_guest": {"r²SCAN": -0.4, "PBEsol": -0.32, "RPBE": -0.2}, "at_this_coverage": {"r²SCAN": {"J_m2": -0.07, "percent_of_the_clean_work": -1.8}}, "agreement": "The methods agree on the sign. In r²SCAN, PBEsol and RPBE it lowers the work of this parting, which isn't the easiest. They span 0.20 eV, or 50% of the largest."}}, "structure": {"about": "The lowest form at the boundary, relaxed in r²SCAN, in Å, from the guest outwards. The boundary is normal to z.", "cell": [[8.467, 5.185, 0.0], [-8.467, 5.185, 0.0], [0.0, 0.0, 24.784]], "atoms": "Ta 0.00 0.00 0.00; Al -0.01 -2.61 0.00; Al -0.01 -0.62 -2.61; Al 0.00 -0.62 2.61; Al 0.00 2.72 0.00; Al -2.14 1.12 -1.33; Al -2.14 1.12 1.33; Al 2.14 1.12 -1.33; Al 2.14 1.12 1.34; Ir 2.05 -1.47 -1.39; Ir 2.05 -1.47 1.40; Ir -2.06 -1.47 -1.39; Ir -2.06 -1.47 1.40; Ir 0.00 1.97 -2.52; Ir 0.00 1.97 2.53; Ir 0.00 -3.25 -2.56; Ir 0.00 -3.25 2.56; Ir 4.29 0.22 0.00; Ir -4.31 0.22 0.00; Ir 2.12 0.24 -3.80; Ir 2.12 0.24 3.80; Ir -2.13 0.24 -3.80; Ir -2.13 0.24 3.80; Ir 2.13 3.71 -1.37; Ir 2.13 3.71 1.37; Ir -2.13 3.70 1.37; Ir -2.13 3.71 -1.37; Al 4.17 -2.37 0.00; Al -4.18 -2.37 0.00; Al 2.12 -2.36 -3.75; Al 2.12 -2.36 3.75; Al -2.13 -2.36 -3.75; Al -2.13 -2.36 3.75; Al 4.21 -0.63 -2.49; Al 4.21 -0.63 2.49; Al -4.22 -0.63 -2.49; Al -4.22 -0.63 2.49; Ir -0.01 -5.06 0.00; Al 0.00 1.12 -4.97; Al 0.00 1.12 4.97; Al 2.11 2.83 -3.75; Al -2.11 2.83 -3.75; Al 2.11 2.84 3.75; Al -2.11 2.83 3.75; Al 0.00 4.55 -2.51; Al 0.00 4.55 2.51; Ir 0.00 -1.49 -5.01; Ir 0.00 -1.49 5.01; Ir 4.22 1.96 -2.53; Ir 4.22 1.96 2.53; Ir -4.23 1.96 -2.52; Ir -4.23 1.96 2.53; Ir 0.00 3.71 -4.99; Ir 0.00 3.71 4.99; Al 0.00 -4.08 -4.98; Al 0.00 -4.08 4.98; Al 6.34 1.09 -1.35; Al 6.34 1.09 1.35; Al -6.35 1.09 1.35; Al -6.35 1.09 -1.35; Al 2.12 -0.61 -6.20; Al 2.12 -0.61 6.21; Al -2.12 -0.61 -6.20; Al -2.12 -0.61 6.21; Al 4.23 1.12 -4.97; Al 4.23 1.12 4.97; Al -4.24 1.12 -4.97; Al -4.24 1.12 4.97; Ir 4.23 -1.48 -4.98; Ir 4.23 -1.48 4.99; Ir -4.24 -1.48 -4.98; Ir -4.24 -1.48 4.99; Ir 2.11 1.98 -6.20; Ir 2.11 1.98 6.20; Ir -2.12 1.98 -6.20; Ir -2.12 1.98 6.20; Ir 2.11 -3.21 -6.21; Ir 2.11 -3.21 6.21; Ir -2.12 -3.21 -6.21; Ir -2.12 -3.21 6.21; Ir 6.34 0.24 -3.79; Ir 6.34 0.24 3.79; Ir -6.35 0.24 -3.79; Ir -6.35 0.24 3.79; Ir 0.00 0.26 -7.42; Ir 0.00 0.26 7.42; Al 0.00 -2.34 -7.44; Al 0.00 -2.34 7.44; Al 0.00 2.85 -7.43; Al 0.00 2.84 7.43; Ir 4.23 0.26 -7.42; Ir 4.23 0.26 7.42; Ir -4.24 0.26 -7.42; Ir -4.24 0.26 7.42; Al 4.23 -2.34 -7.43; Al 4.23 -2.34 7.43; Al -4.24 -2.34 -7.43; Al -4.24 -2.34 7.43; Al 6.35 -0.61 -6.20; Al 6.35 -0.61 6.20; Al -6.35 -0.61 -6.20; Al -6.35 -0.61 6.20; Ir 0.00 -4.93 -7.42; Ir 0.00 -4.93 7.43; Al 2.11 1.13 -8.65; Al 2.11 1.13 8.65; Al -2.12 1.13 -8.65; Al -2.12 1.13 8.65; Ir 2.11 -1.47 -8.62; Ir 2.11 -1.47 8.62; Ir -2.12 -1.47 -8.62; Ir -2.12 -1.47 8.62; Ir 2.11 3.72 -8.62; Ir 2.11 3.72 8.62; Ir -2.12 3.72 -8.62; Ir -2.12 3.72 8.62; Al 0.00 -0.60 -9.90; Al 0.00 -0.60 9.90; Ir 0.00 2.00 -9.87; Ir 0.00 2.00 9.87; Ir 0.00 -3.19 -9.87; Ir 0.00 -3.19 9.87; Al 4.23 -0.60 -9.90; Al 4.23 -0.60 9.90; Al -4.24 -0.60 -9.90; Al -4.24 -0.60 9.90; Al 6.35 1.13 -8.65; Al 6.35 1.13 8.65; Al -6.35 1.13 -8.65; Al -6.35 1.13 8.65; Al 0.00 4.58 -9.90; Al 0.00 4.58 9.90; Ir 4.23 2.00 -9.87; Ir 4.23 2.00 9.87; Ir -4.24 2.00 9.87; Ir -4.24 2.00 -9.87; Ir 2.11 0.28 -11.02; Ir 2.11 0.28 11.03; Ir -2.12 0.28 -11.02; Ir -2.12 0.28 11.03; Al 2.11 -2.30 11.06; Al 2.11 -2.30 -11.06; Al -2.12 -2.30 11.06; Al -2.12 -2.30 -11.06; Al 2.11 2.88 11.06; Al 2.11 2.88 -11.06; Al -2.12 2.88 11.06; Al -2.12 2.88 -11.06; Al 0.00 1.17 -12.39; Ir 0.00 -1.43 -12.39; Ir 6.35 0.28 -11.02; Ir 6.35 0.28 11.03; Ir -6.35 0.28 -11.02; Ir -6.35 0.28 11.03; Ir 0.00 3.76 -12.39; Al 0.00 -4.02 -12.39; Al 4.23 1.17 -12.39; Al -4.24 1.17 -12.39; Ir 4.23 -1.43 -12.39; Ir -4.24 -1.43 -12.39"}, "run_times": ["relaxations with the learned potential PET-MAD, which propose the guest's sites, 3 runs (128 to 160 atoms): 46 to 148 s each on 16 vCPUs (AMD EPYC, Intel Xeon).", "r²SCAN relaxation, 8 runs (128 to 160 atoms): 139 to 1,131 s each on 8 vCPUs (AMD EPYC, AMD EPYC 9755, Intel Xeon).", "r²SCAN single point, with a search for lower electronic states, in the DFT code (128 atoms): 34 s on one H200.", "r²SCAN single point, with a search for lower electronic states, in the DFT code, 5 runs (128 to 160 atoms): 392 to 3,139 s each on 16 vCPUs (AMD EPYC, Intel Xeon).", "PBEsol stresses of the perfect crystal, for its lattice, in the DFT code (2 atoms): 8 s on 16 vCPUs (AMD EPYC).", "PBEsol single point, with a search for lower electronic states, in the DFT code (128 atoms): 338 s on 16 vCPUs (AMD EPYC).", "PBEsol single point, with a search for lower electronic states, in the DFT code, 3 runs (128 to 160 atoms): 16 to 24 s each on one H200.", "RPBE stresses of the perfect crystal, for its lattice, in the DFT code (2 atoms): 8 s on 16 vCPUs (AMD EPYC).", "RPBE single point, with a search for lower electronic states, in the DFT code (128 atoms): 309 s on 16 vCPUs (AMD EPYC).", "RPBE single point, with a search for lower electronic states, in the DFT code, 3 runs (128 to 160 atoms): 19 to 29 s each on one H200.", "r²SCAN single point, with a search for lower electronic states, in the DFT code, 6 runs (160 atoms): 48 to 88 s each on one H100.", "r²SCAN relaxation, 7 runs (160 atoms): 16 to 21 s each on one H100.", "r²SCAN relaxation (160 atoms): 654 s on 16 vCPUs (AMD EPYC 9755).", "PBEsol single point, with a search for lower electronic states, in the DFT code, 3 runs (160 atoms): 19 to 24 s each on one H100.", "RPBE single point, with a search for lower electronic states, in the DFT code, 3 runs (160 atoms): 20 to 25 s each on one H100.", "r²SCAN relaxation (160 atoms): 16 s on one H200."]}